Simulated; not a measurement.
{"series": "Responses to fields and strains: GaN with 2 X on cation sites and 1 Nb on cation sites, in a cell of 48 formula units, stress-free", "what_changes": "the element X", "about": "These values are gathered from the members' own records, and the series may have further members that aren't given here. A pair of members is compared in the methods that have both. The methods disagree on it if two put it in opposite orders, each by more than any stated margin, and it's otherwise too close to tell if one is within that margin. Signs are counted likewise. A percentage is null where the mean size is within the margin. Agreement between methods doesn't show that they're right.", "quantities": [{"quantity": "the wurtzite phase's static permittivity along c", "methods_and_checks": ["DFT, for one domain at 0 K, from structures that the learned potential PET-MAD proposed. Each functional has its own relaxations. Against measurements, the static permittivity of stress-free cells in r²SCAN+rVV10 had errors of +0 to +1% (2 values) in GaN."], "members": [{"member": "Mg", "r²SCAN+rVV10": 11.03, "r²SCAN": 11.13, "PBEsol": 11.74, "LDA": 11.26, "HSE06": 10.78}, {"member": "Ca", "r²SCAN+rVV10": 11.23, "r²SCAN": 11.33, "PBEsol": 11.96, "LDA": 11.47, "HSE06": 10.95}, {"member": "Zn", "r²SCAN+rVV10": 11.17, "r²SCAN": 11.27, "PBEsol": 11.9, "LDA": 11.39, "HSE06": 10.9}], "agreement": {"margin": 0.05, "all methods": {"on_each_member's_sign": {"agree": 3, "disagree": 0}, "on_each_pair's_order": {"agree": 2, "disagree": 0, "too_close_to_tell": 1}}, "r²SCAN against r²SCAN+rVV10": {"on_each_member's_sign": {"agree": 3, "disagree": 0}, "on_each_pair's_order": {"agree": 3, "disagree": 0}, "mean_difference": 0.1, "mean_absolute_difference_as_percent_of_the_mean_size": 0.9, "mean_absolute_difference_in_changes_between_members_as_percent_of_their_mean_size": 0.0}, "PBEsol against r²SCAN+rVV10": {"on_each_member's_sign": {"agree": 3, "disagree": 0}, "on_each_pair's_order": {"agree": 3, "disagree": 0}, "mean_difference": 0.723, "mean_absolute_difference_as_percent_of_the_mean_size": 6.5, "mean_absolute_difference_in_changes_between_members_as_percent_of_their_mean_size": 10.0}, "LDA against r²SCAN+rVV10": {"on_each_member's_sign": {"agree": 3, "disagree": 0}, "on_each_pair's_order": {"agree": 3, "disagree": 0}, "mean_difference": 0.23, "mean_absolute_difference_as_percent_of_the_mean_size": 2.1, "mean_absolute_difference_in_changes_between_members_as_percent_of_their_mean_size": 10.0}, "HSE06 against r²SCAN+rVV10": {"on_each_member's_sign": {"agree": 3, "disagree": 0}, "on_each_pair's_order": {"agree": 2, "disagree": 0, "too_close_to_tell": 1}, "mean_difference": -0.267, "mean_absolute_difference_as_percent_of_the_mean_size": 2.4, "mean_absolute_difference_in_changes_between_members_as_percent_of_their_mean_size": 15.0}}}, {"quantity": "the wurtzite phase's e33, in C/m²", "methods_and_checks": ["DFT, for one domain at 0 K, from structures that the learned potential PET-MAD proposed. Each functional has its own relaxations. This quantity wasn't checked against measurements in GaN."], "members": [{"member": "Mg", "r²SCAN+rVV10": 0.86, "r²SCAN": 0.79, "PBEsol": 0.82, "LDA": 0.9, "HSE06": 0.83}, {"member": "Ca", "r²SCAN+rVV10": 0.87, "r²SCAN": 0.8, "PBEsol": 0.83, "LDA": 0.9, "HSE06": 0.84}, {"member": "Zn", "r²SCAN+rVV10": 0.82, "r²SCAN": 0.75, "PBEsol": 0.78, "LDA": 0.85, "HSE06": 0.79}], "agreement": {"margin": 0.015, "all methods": {"on_each_member's_sign": {"agree": 3, "disagree": 0}, "on_each_pair's_order": {"agree": 2, "disagree": 0, "too_close_to_tell": 1}}, "r²SCAN against r²SCAN+rVV10": {"on_each_member's_sign": {"agree": 3, "disagree": 0}, "on_each_pair's_order": {"agree": 2, "disagree": 0, "too_close_to_tell": 1}, "mean_difference": -0.07, "mean_absolute_difference_as_percent_of_the_mean_size": 8.2, "mean_absolute_difference_in_changes_between_members_as_percent_of_their_mean_size": 0.0}, "PBEsol against r²SCAN+rVV10": {"on_each_member's_sign": {"agree": 3, "disagree": 0}, "on_each_pair's_order": {"agree": 2, "disagree": 0, "too_close_to_tell": 1}, "mean_difference": -0.04, "mean_absolute_difference_as_percent_of_the_mean_size": 4.7, "mean_absolute_difference_in_changes_between_members_as_percent_of_their_mean_size": 0.0}, "LDA against r²SCAN+rVV10": {"on_each_member's_sign": {"agree": 3, "disagree": 0}, "on_each_pair's_order": {"agree": 2, "disagree": 0, "too_close_to_tell": 1}, "mean_difference": 0.0333, "mean_absolute_difference_as_percent_of_the_mean_size": 3.9, "mean_absolute_difference_in_changes_between_members_as_percent_of_their_mean_size": 20.0}, "HSE06 against r²SCAN+rVV10": {"on_each_member's_sign": {"agree": 3, "disagree": 0}, "on_each_pair's_order": {"agree": 2, "disagree": 0, "too_close_to_tell": 1}, "mean_difference": -0.03, "mean_absolute_difference_as_percent_of_the_mean_size": 3.5, "mean_absolute_difference_in_changes_between_members_as_percent_of_their_mean_size": 0.0}}}, {"quantity": "the wurtzite phase's d33 with its plane clamped, in pm/V", "methods_and_checks": ["DFT, for one domain at 0 K, from structures that the learned potential PET-MAD proposed. Each functional has its own relaxations. This quantity wasn't checked against measurements in GaN."], "members": [{"member": "Mg", "r²SCAN+rVV10": 2.29, "r²SCAN": 2.13, "PBEsol": 2.32, "LDA": 2.36, "HSE06": 2.22}, {"member": "Ca", "r²SCAN+rVV10": 2.44, "r²SCAN": 2.28, "PBEsol": 2.47, "LDA": 2.51, "HSE06": 2.36}, {"member": "Zn", "r²SCAN+rVV10": 2.14, "r²SCAN": 1.99, "PBEsol": 2.16, "LDA": 2.2, "HSE06": 2.08}], "agreement": {"margin": 0.05, "all methods": {"on_each_member's_sign": {"agree": 3, "disagree": 0}, "on_each_pair's_order": {"agree": 3, "disagree": 0}}, "r²SCAN against r²SCAN+rVV10": {"on_each_member's_sign": {"agree": 3, "disagree": 0}, "on_each_pair's_order": {"agree": 3, "disagree": 0}, "mean_difference": -0.157, "mean_absolute_difference_as_percent_of_the_mean_size": 6.8, "mean_absolute_difference_in_changes_between_members_as_percent_of_their_mean_size": 3.3}, "PBEsol against r²SCAN+rVV10": {"on_each_member's_sign": {"agree": 3, "disagree": 0}, "on_each_pair's_order": {"agree": 3, "disagree": 0}, "mean_difference": 0.0267, "mean_absolute_difference_as_percent_of_the_mean_size": 1.2, "mean_absolute_difference_in_changes_between_members_as_percent_of_their_mean_size": 3.3}, "LDA against r²SCAN+rVV10": {"on_each_member's_sign": {"agree": 3, "disagree": 0}, "on_each_pair's_order": {"agree": 3, "disagree": 0}, "mean_difference": 0.0667, "mean_absolute_difference_as_percent_of_the_mean_size": 2.9, "mean_absolute_difference_in_changes_between_members_as_percent_of_their_mean_size": 3.3}, "HSE06 against r²SCAN+rVV10": {"on_each_member's_sign": {"agree": 3, "disagree": 0}, "on_each_pair's_order": {"agree": 3, "disagree": 0}, "mean_difference": -0.07, "mean_absolute_difference_as_percent_of_the_mean_size": 3.1, "mean_absolute_difference_in_changes_between_members_as_percent_of_their_mean_size": 6.7}}}, {"quantity": "the wurtzite phase's thickness coupling kt², in %", "methods_and_checks": ["DFT, for one domain at 0 K, from structures that the learned potential PET-MAD proposed. Each functional has its own relaxations. This quantity wasn't checked against measurements in GaN."], "members": [{"member": "Mg", "r²SCAN+rVV10": 2.0, "r²SCAN": 1.7, "PBEsol": 1.8, "LDA": 2.1, "HSE06": 1.9}, {"member": "Ca", "r²SCAN+rVV10": 2.1, "r²SCAN": 1.8, "PBEsol": 1.9, "LDA": 2.2, "HSE06": 2.0}, {"member": "Zn", "r²SCAN+rVV10": 1.8, "r²SCAN": 1.5, "PBEsol": 1.6, "LDA": 1.8, "HSE06": 1.7}], "agreement": {"margin": 0.15, "all methods": {"on_each_member's_sign": {"agree": 3, "disagree": 0}, "on_each_pair's_order": {"agree": 2, "disagree": 0, "too_close_to_tell": 1}}, "r²SCAN against r²SCAN+rVV10": {"on_each_member's_sign": {"agree": 3, "disagree": 0}, "on_each_pair's_order": {"agree": 2, "disagree": 0, "too_close_to_tell": 1}, "mean_difference": -0.3, "mean_absolute_difference_as_percent_of_the_mean_size": 15.3, "mean_absolute_difference_in_changes_between_members_as_percent_of_their_mean_size": 0.0}, "PBEsol against r²SCAN+rVV10": {"on_each_member's_sign": {"agree": 3, "disagree": 0}, "on_each_pair's_order": {"agree": 2, "disagree": 0, "too_close_to_tell": 1}, "mean_difference": -0.2, "mean_absolute_difference_as_percent_of_the_mean_size": 10.2, "mean_absolute_difference_in_changes_between_members_as_percent_of_their_mean_size": 0.0}, "LDA against r²SCAN+rVV10": {"on_each_member's_sign": {"agree": 3, "disagree": 0}, "on_each_pair's_order": {"agree": 2, "disagree": 0, "too_close_to_tell": 1}, "mean_difference": 0.0667, "mean_absolute_difference_as_percent_of_the_mean_size": 3.4, "mean_absolute_difference_in_changes_between_members_as_percent_of_their_mean_size": 33.3}, "HSE06 against r²SCAN+rVV10": {"on_each_member's_sign": {"agree": 3, "disagree": 0}, "on_each_pair's_order": {"agree": 2, "disagree": 0, "too_close_to_tell": 1}, "mean_difference": -0.1, "mean_absolute_difference_as_percent_of_the_mean_size": 5.1, "mean_absolute_difference_in_changes_between_members_as_percent_of_their_mean_size": 0.0}}}, {"quantity": "the wurtzite phase's C33, in GPa", "methods_and_checks": ["DFT, for one domain at 0 K, from structures that the learned potential PET-MAD proposed. Each functional has its own relaxations. Against measurements, the stiffness of stress-free cells in r²SCAN+rVV10 had errors of −2 to +5% (5 values) in GaN."], "members": [{"member": "Mg", "r²SCAN+rVV10": 377.0, "r²SCAN": 372.0, "PBEsol": 355.0, "LDA": 380.0, "HSE06": 375.0}, {"member": "Ca", "r²SCAN+rVV10": 355.0, "r²SCAN": 352.0, "PBEsol": 336.0, "LDA": 359.0, "HSE06": 355.0}, {"member": "Zn", "r²SCAN+rVV10": 384.0, "r²SCAN": 380.0, "PBEsol": 363.0, "LDA": 389.0, "HSE06": 381.0}], "agreement": {"margin": 1.5, "all methods": {"on_each_member's_sign": {"agree": 3, "disagree": 0}, "on_each_pair's_order": {"agree": 3, "disagree": 0}}, "r²SCAN against r²SCAN+rVV10": {"on_each_member's_sign": {"agree": 3, "disagree": 0}, "on_each_pair's_order": {"agree": 3, "disagree": 0}, "mean_difference": -4.0, "mean_absolute_difference_as_percent_of_the_mean_size": 1.1, "mean_absolute_difference_in_changes_between_members_as_percent_of_their_mean_size": 6.9}, "PBEsol against r²SCAN+rVV10": {"on_each_member's_sign": {"agree": 3, "disagree": 0}, "on_each_pair's_order": {"agree": 3, "disagree": 0}, "mean_difference": -20.7, "mean_absolute_difference_as_percent_of_the_mean_size": 5.6, "mean_absolute_difference_in_changes_between_members_as_percent_of_their_mean_size": 10.3}, "LDA against r²SCAN+rVV10": {"on_each_member's_sign": {"agree": 3, "disagree": 0}, "on_each_pair's_order": {"agree": 3, "disagree": 0}, "mean_difference": 4.0, "mean_absolute_difference_as_percent_of_the_mean_size": 1.1, "mean_absolute_difference_in_changes_between_members_as_percent_of_their_mean_size": 6.9}, "HSE06 against r²SCAN+rVV10": {"on_each_member's_sign": {"agree": 3, "disagree": 0}, "on_each_pair's_order": {"agree": 3, "disagree": 0}, "mean_difference": -1.67, "mean_absolute_difference_as_percent_of_the_mean_size": 0.4, "mean_absolute_difference_in_changes_between_members_as_percent_of_their_mean_size": 10.3}}}]}